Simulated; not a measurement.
{"property": "how strain changes a hop's barrier", "host": "rock-salt MgO", "formula": "MgO", "defect": "an interstitial Cr", "symbol": "Cr_i", "method": "Plane-wave PAW DFT, in a supercell of 160 sites with one k-point away from Γ, Gaussian smearing of 0.01 eV and no symmetry, at 0 K and without vibrations, dispersion or spin–orbit coupling. The starts are the lowest form and the highest saddle of the lowest path for long-range travel that a search with elastic bands had found in r²SCAN, without strain and with an older build. r²SCAN relaxed the atoms to 0.005 eV/Å without strain, and to 0.01 at each strain of the series. The saddle, to twice those forces, came from a minimum-mode search that tested its curvature and order once but not its ends, and was mostly followed by relaxations across that mode and our own Newton steps along it. HSE06 and PBEsol each moved the atoms again, without strain. Each method has its own lattice and elastic constants, and its cutoff's middle is 570 eV in r²SCAN, 510 eV in HSE06 and 510 eV in PBEsol. Each relaxed cell was searched for lower electronic states, with an open shell's net spin held. A strained one starts from the unstrained structure and magnetic order, so another form may come lower under strain. Dipoles come from the stress less the perfect supercell's, averaged over the defect's own symmetry. Charged formation energies have Kumagai and Oba's correction, with r²SCAN's static permittivity and its slope in the strain. Their dipoles take the band edge's own slope, in place of the program's estimated offset. A barrier is a plain difference of energies.", "known_error": "This kind missed its check against measurements. The main methods missed five measured migration volumes, all small, by 93% of their mean size on average. Only one was in a host with a gap, germanium, where r²SCAN has the right sign but over twice the size. No saddle's anisotropy was checked. A migration volume can depend on the supercell's size, mostly in oxides and Ge. In r²SCAN a larger supercell changed 13 of 77 migration volumes by over 10% and 0.5 Å³, with a median of 19% among those. Ten of them were among the 32 in oxides, and two among the five in Ge.", "definitions": "Strain and stress are positive in tension. The conventional cell's a lies along x and its b in the plane of x and y, and tensors are listed as xx, yy, zz, yz, xz and xy. The elastic dipole is minus the formation energy's slope in the strain, with the atoms' chemical potentials fixed. The relaxation volume is that energy's slope in the pressure, where 1 Å³ is 6.24 meV/GPa. It's the crystal's change of volume at a fixed number of sites. An atom's listed neighbours are only its nearest, and may leave out bonds that are over about a tenth longer. A charged defect's values depend on where its electrons go, and have the Fermi level tied to the valence band's top unless they name the conduction band. Where a strain splits either edge, dipoles and slopes take its mean. The barrier is the saddle's energy over the lowest form's, which needn't lie beside it, and leaves out the defect's formation. The migration dipole is the saddle's less the mean over the lowest form's orientations, and a positive migration volume means that pressure raises the barrier. Under biaxial strain the crystal is a film on the named plane with a free face, and under uniaxial stress a bar along the named direction with free sides, both by linear elasticity. Slopes are for the printed orientation under each equivalent plane or direction. The series takes at each sign the one that lowers the energy most, as if the defect could turn, and does so for the form and the saddle separately, so it gives the easiest copy of this hop, which needn't be enough for long-range travel. The barrier's slopes hold only while a strain splits the lowest form's orientations by less than kT.", "notes": ["This charge needn't be the stable one at a given Fermi level.", "All the methods share a supercell and k-point that needn't have the host's symmetry. Where an unpaired electron has nearly equal orbitals to choose from, that can pick one or turn the dipole."], "host_crystal": {"space_group": "Fm-3m", "a_b_c_Å": {"r²SCAN": [4.204, 4.204, 4.204], "HSE06": [4.202, 4.202, 4.202], "PBEsol": [4.215, 4.215, 4.215]}, "volume_per_atom_Å3": {"r²SCAN": 9.29, "HSE06": 9.27, "PBEsol": 9.36}, "bulk_modulus_GPa": {"r²SCAN": 167, "HSE06": 167, "PBEsol": 157}, "elastic_constants_in_r²SCAN_GPa": {"C11": 310, "C12": 95, "C44": 157}, "band_gap_eV": {"r²SCAN": 5.69, "HSE06": 6.55, "PBEsol": 4.62}, "gap_under_pressure_meV_per_GPa": {"r²SCAN": 61.2, "HSE06": 64.5, "PBEsol": 61.0}}, "lowest_form": {"charge": 1, "net_spin_μB": 5, "structure_in_r²SCAN": {"point_group_within_0.04_Å": "mm2", "in_words": "One Cr lies between the sites, with 2 O at 1.90 Å, 2 O at 2.14 Å, 2 Mg at 2.23 Å and 2 Mg at 2.39 Å. The host's other largest moves are Mg by 0.63 Å, Mg by 0.62 Å, O by 0.34 Å and O by 0.34 Å. The largest moments, in μB, are 3.83 on Cr, 0.15 on Mg, 0.15 on Mg and 0.12 on O.", "nearest_atoms_Å": ["Cr 0.00 0.00 0.00", "O 0.54 1.30 -1.28", "O 0.54 -1.29 1.29", "O -1.50 1.09 1.08", "O -1.50 -1.08 -1.08", "Mg 0.83 1.47 1.45", "Mg 0.84 -1.46 -1.46", "Mg -1.65 1.23 -1.22", "Mg -1.65 -1.22 1.22"]}, "Bader_charges_and_volumes_in_r²SCAN": "Cr +0.62 e and 11.4 Å³; the perfect host's Mg +1.74 e and 4.4 Å³; the perfect host's O -1.74 e and 14.1 Å³", "elastic_dipole_eV": {"r²SCAN": [19.6, 34.4, 34.4, 0.6, 0.0, 0.0], "HSE06": [19.3, 34.1, 34.1, 0.6, 0.0, 0.0], "PBEsol": [19.1, 32.4, 32.4, 1.0, 0.0, 0.0]}, "relaxation_volume_Å3": {"r²SCAN": 28.3, "HSE06": 28.0, "PBEsol": 28.4}, "relaxation_volume_with_the_Fermi_level_at_the_conduction_band_Å3": {"r²SCAN": 38.1, "HSE06": 38.3, "PBEsol": 38.2}}, "saddle": {"charge": 1, "net_spin_μB": 5, "structure_in_r²SCAN": {"point_group_within_0.04_Å": "mmm", "in_words": "One Cr lies between the sites, with 2 O at 1.87 Å, 2 Mg at 2.17 Å and 4 Mg at 2.63 Å. The host's other largest moves are Mg by 0.68 Å, Mg by 0.68 Å, O by 0.39 Å and O by 0.39 Å. The largest moments, in μB, are 3.94 on Cr, 0.12 on Mg, 0.12 on Mg and 0.10 on O.", "nearest_atoms_Å": ["Cr 0.00 0.00 0.00", "O -1.32 0.00 -1.33", "O 1.32 0.00 1.33", "Mg -1.53 0.00 1.53", "Mg 1.53 0.00 -1.53", "Mg -1.12 2.10 -1.12", "Mg 1.12 2.10 1.12", "Mg -1.12 -2.10 -1.12", "Mg 1.12 -2.10 1.12"]}, "Bader_charges_and_volumes_in_r²SCAN": "Cr +0.65 e and 11.2 Å³", "elastic_dipole_eV": {"r²SCAN": [38.7, 12.4, 38.7, 0.0, -3.0, 0.0], "HSE06": [38.5, 12.3, 38.5, 0.0, -2.9, 0.0], "PBEsol": [36.8, 12.0, 36.8, 0.0, -3.4, 0.0]}, "relaxation_volume_Å3": {"r²SCAN": 28.8, "HSE06": 28.6, "PBEsol": 29.1}, "relaxation_volume_with_the_Fermi_level_at_the_conduction_band_Å3": {"r²SCAN": 38.6, "HSE06": 38.9, "PBEsol": 38.8}}, "hop": {"largest_moves_between_its_ends": "Cr by (0.0, -1.2, 0.0) Å", "barrier_eV": {"r²SCAN": 0.44, "HSE06": 0.37, "PBEsol": 0.42}, "migration_dipole_eV": {"r²SCAN": [9.2, -17.1, 9.2, 0.0, -3.0, 0.0], "HSE06": [9.3, -16.9, 9.3, 0.0, -2.9, 0.0], "PBEsol": [8.9, -15.9, 8.9, 0.0, -3.4, 0.0]}, "migration_volume_Å3": {"r²SCAN": 0.4, "HSE06": 0.6, "PBEsol": 0.6}, "slopes_of_the_barrier": {"meV_per_%_of_biaxial_strain": {"(0 0 1), (1 0 0)": {"r²SCAN": 136, "HSE06": 135, "PBEsol": 125}, "(0 1 0)": {"r²SCAN": -290, "HSE06": -294, "PBEsol": -276}}, "meV_per_%_of_strain_under_uniaxial_stress": {"[1 1 0], [1 -1 0], [0 1 1], [0 1 -1]": {"r²SCAN": 64, "HSE06": 64, "PBEsol": 59}, "[1 0 -1]": {"r²SCAN": -169, "HSE06": -170, "PBEsol": -166}, "[1 0 1]": {"r²SCAN": -107, "HSE06": -110, "PBEsol": -94}}}, "classical_rates_with_an_assumed_prefactor_of_1e13_per_s": {"at_400_°C": {"log10_of_hops_per_s": {"r²SCAN": 9.7, "HSE06": 10.2, "PBEsol": 9.8}, "factor_at_1_GPa_of_pressure": {"r²SCAN": 0.95, "HSE06": 0.94, "PBEsol": 0.94}, "range_of_the_methods_in_decades": 0.5}}}, "agreement_of_the_methods": "Each of the defect's volumes and slopes has 3 methods. Of the 10 that aren't close to zero, they agree on every sign, and their range is a median 4% of the largest size.", "series_in_r²SCAN": {"hydrostatic_pressure": {"volume_change_%": [-1.5, 0.0, 1.5], "pressure_GPa": [2.58, 0.0, -2.42], "lowest_form": {"mean_distance_from_Cr_to_its_2_nearest_O_Å": [1.897, 1.904, 1.912]}, "saddle": {"mean_distance_from_Cr_to_its_2_nearest_O_Å": [1.865, 1.872, 1.879]}, "barrier_eV": [0.443, 0.436, 0.429]}, "biaxial_strain_on_(0 0 1)_unless_another_is_named": {"strain_%": [-2.0, -1.0, 0.0, 1.0, 2.0], "stress_GPa": [-7.88, -3.7, 0.0, 3.26, 6.12], "volume_change_per_unit_strain": 1.39, "lowest_form": {"plane": ["(0 0 1)", "(0 0 1)", null, "(1 0 0)", "(1 0 0)"], "mean_distance_from_Cr_to_its_2_nearest_O_Å": [1.903, 1.901, 1.904, 1.915, 1.929]}, "saddle": {"plane": ["(0 0 1)", "(0 0 1)", null, "(0 1 0)", "(0 1 0)"], "mean_distance_from_Cr_to_its_2_nearest_O_Å": [1.869, 1.87, 1.872, 1.887, 1.9]}, "barrier_eV": [0.359, 0.382, 0.436, 0.331, 0.262]}, "uniaxial_stress_along_[1 1 0]_unless_another_is_named": {"strain_%": [-1.0, 0.0, 1.0], "stress_GPa": [-3.4, 0.0, 3.19], "volume_change_per_unit_strain": 0.66, "lowest_form": {"direction": ["[1 1 0]", null, "[0 1 1]"], "mean_distance_from_Cr_to_its_2_nearest_O_Å": [1.902, 1.904, 1.904]}, "saddle": {"direction": ["[1 1 0]", null, "[1 0 -1]"], "mean_distance_from_Cr_to_its_2_nearest_O_Å": [1.871, 1.872, 1.875]}, "barrier_eV": [0.407, 0.436, 0.359]}}, "run_times": ["r²SCAN relaxation and search for lower states of the perfect supercell, in the DFT code (160 atoms): 104 s on 8 vCPUs (AMD EPYC).", "r²SCAN relaxation and search for lower states, in the DFT code (161 atoms): 295 s on 8 vCPUs (AMD EPYC 9755).", "r²SCAN relaxations and searches for lower states under strain of the perfect supercell, in the DFT code, 7 runs (160 atoms): 140 to 324 s each on 8 vCPUs (AMD EPYC).", "r²SCAN relaxations and searches for lower states under strain, in the DFT code (161 atoms): 1,911 s on 8 vCPUs (AMD EPYC 9755).", "r²SCAN saddle search and search for lower states, in the DFT code (161 atoms): 1,807 s on 8 vCPUs (AMD EPYC 9755).", "r²SCAN saddle searches and searches for lower states under strain, in the DFT code (161 atoms): 1,667 s on 8 vCPUs (AMD EPYC 9755).", "HSE06 relaxation and search for lower states of the perfect supercell, in the DFT code (160 atoms): 27 s on one H100.", "HSE06 relaxation and search for lower states, in the DFT code (161 atoms): 30 s on one H100.", "HSE06 saddle search and search for lower states, in the DFT code (161 atoms): 26 s on one H100.", "PBEsol relaxation and search for lower states of the perfect supercell, in the DFT code (160 atoms): 60 s on 8 vCPUs (AMD EPYC).", "PBEsol relaxation and search for lower states, in the DFT code (161 atoms): 156 s on 8 vCPUs (AMD EPYC 9755).", "PBEsol saddle search and search for lower states, in the DFT code (161 atoms): 127 s on 8 vCPUs (AMD EPYC 9755)."]}